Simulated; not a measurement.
{"formula": "MoNi14Pt", "space_group": "Amm2", "property": "relaxed structure and formation energy", "method": {"name": "r²SCAN", "program": "dft", "known_error": "On magnetic metals in our tests, it missed measured formation enthalpies by 0.08 eV per atom and volumes by 2% on average. Its competing phases and elements may have used any of our builds. Put on one zero, their energies agreed within 0.13 meV per atom in nine of ten, but about one magnetic run in fifty ended in another state."}, "notes": ["A learned potential took the relaxation's first steps, and DFT finished it. No distortion of lower symmetry was looked for, except any that an order of spins or orbitals brings, so the crystal may be unstable against one.", "The values with spin–orbit coupling rest on a further run, with no atom moved and the spins started along c. All the others leave it out.", "The hull is built from a list of measured and predicted phases of these elements, in the same method. Most of those were relaxed by a learned potential and then loosely by DFT, which in a few left the potential's cell as it was.", "In our tests the cohesive energies of 22 transition metals missed by 0.4 eV per atom on average, and a compound carries its elements' errors in proportion.", "The states at the Fermi level are averaged over about 0.1 eV.", "A label such as Ni1 counts that element's sites, in the structure's order.", "The formation energy is relative to bcc Mo, ferromagnetic fcc Ni and fcc Pt.", "Our list of phases has no other structure of this formula, so none was compared.", "r²SCAN can give a metal moments that are too large, or that the real one lacks, and can choose the wrong order."], "structure": {"cell": {"a": 8.197, "b": 5.072, "c": 8.664}, "sites": [["Mo", "2a", 0, 0, 0], ["Ni", "2b", 0.5, 0, 0.1617], ["Ni", "2b", 0.5, 0, 0.6621], ["Ni", "4c", 0.2537, 0, 0.8299], ["Ni", "4c", 0.2566, 0, 0.328], ["Ni", "4d", 0, 0.2481, 0.7488], ["Ni", "4e", 0.5, 0.2487, 0.9122], ["Ni", "8f", 0.2576, 0.2459, 0.0816], ["Pt", "2a", 0, 0, 0.5002]], "relaxed_in": "r²SCAN", "before_relaxation": {"source": "a calculated one from the Alexandria database", "space_group": "Amm2", "cell": {"a": 8.246, "b": 5.138, "c": 8.746}, "sites": [["Mo", "2a", 0, 0, 0], ["Ni", "2b", 0.5, 0, 0.1625], ["Ni", "2b", 0.5, 0, 0.6625], ["Ni", "4c", 0.2524, 0, 0.8308], ["Ni", "4c", 0.2569, 0, 0.3292], ["Ni", "4d", 0, 0.2493, 0.7492], ["Ni", "4e", 0.5, 0.2492, 0.912], ["Ni", "8f", 0.2563, 0.2465, 0.082], ["Pt", "2a", 0, 0, 0.5002]]}}, "values": {"formation_energy_eV_per_atom": 0.034, "energy_above_hull_meV_per_atom": 82, "cohesive_energy_eV_per_atom": 4.74, "band_gap_eV": 0.0, "states_at_fermi_level_per_eV_per_atom": 1.05, "unenhanced_sommerfeld_coefficient_mJ_per_K2_per_mol_of_atoms": 2.48, "density_g_per_cm3": 10.26, "volume_Å3_per_atom": 11.26, "magnetic_order": "ferromagnetic", "kind_of_order_is_decided_in_this_method": true, "net_moment_μB_per_formula_unit": 8.66, "formation_energy_with_spin_orbit_eV_per_atom": 0.033, "band_gap_with_spin_orbit_eV": 0.0, "states_at_fermi_level_with_spin_orbit_per_eV_per_atom": 1.06, "dimensions_of_bonding": 3, "is_polar": true, "nearest_neighbours_Å": {"Ni–Ni": 2.45, "Ni–Pt": 2.49, "Mo–Ni": 2.51}, "neighbours": {"Mo": "10 Ni (4 at 2.51 and 6 at 2.55 Å) and 2 Pt at 2.54 Å [anticuboctahedron]", "Ni1, Ni2 and Ni6": "12 Ni at 2.45 to 2.55 Å [anticuboctahedron]", "Ni3": "11 Ni at 2.49 to 2.54 Å and 1 Mo at 2.55 Å [cuboctahedron]", "Ni4": "11 Ni at 2.46 to 2.55 Å and 1 Pt at 2.58 Å [cuboctahedron]", "Ni5": "2 Pt at 2.49 and 2.52 Å, 2 Mo at 2.51 Å and 8 Ni at 2.52 to 2.56 Å [anticuboctahedron]", "Ni7": "10 Ni at 2.45 to 2.58 Å, 1 Mo at 2.55 Å and 1 Pt at 2.57 Å [cuboctahedron]", "Pt": "10 Ni at 2.49 to 2.58 Å and 2 Mo at 2.54 Å [anticuboctahedron]"}, "lowest_mixture_of_other_formulas": [{"formula": "Ni", "share_of_atoms": 0.75}, {"formula": "MoNi2Pt", "space_group": "Pnma", "share_of_atoms": 0.25, "formation_energy_eV_per_atom": -0.192, "structure_is_by_analogy": true}], "energy_above_that_mixture_meV_per_atom": 82}, "run_times": {"relaxation_and_ground_state": ["The learned potential PET-OMat, first guess at the structure, which DFT may not use (16 atoms): 9 s on 4 vCPUs (AMD EPYC).", "r²SCAN single point, 2 runs (16 atoms): 39 s (180 k-points, light settings) and 56 s (48 k-points, spin-polarised) on 4 vCPUs (Intel Xeon).", "r²SCAN single point, 15 runs: from 25 s (16 atoms, 180 k-points, spin-polarised, light settings) to 9.2 min (32 atoms, 600 k-points, spin-polarised) on 16 vCPUs (Intel Xeon), summing to 22 min.", "r²SCAN relaxation, 3 runs (5 steps): from 65 s (16 atoms, 240 k-points, spin-polarised) to 10 min (32 atoms, 600 k-points, spin-polarised) on 16 vCPUs (Intel Xeon), summing to 13 min.", "r²SCAN single point, 2 runs (16 atoms, 180 k-points, spin-polarised, light settings): 5.1 to 6.5 min each on 16 vCPUs (Intel Xeon).", "r²SCAN single point with band energies (16 atoms, 1,200 k-points, bands at 219 k-points, spin-polarised): 4.3 min on 16 vCPUs (Intel Xeon).", "r²SCAN single point with density of states (16 atoms, 108 k-points, 864-point k-mesh for the density of states, spin-polarised): 61 s on 16 vCPUs (Intel Xeon).", "r²SCAN+SOC single point with density of states (16 atoms, 108 k-points, 864-point k-mesh for the density of states): 4.0 min on 16 vCPUs (Intel Xeon).", "Together these used 15 vCPU-hours."]}}